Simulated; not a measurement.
{"formula": "ZnSO4", "space_group": "F-43m", "property": "lattice thermal conductivity", "of": {"temperature_K": 300}, "method": {"name": "harmonic phonons by finite displacements in r²SCAN", "program": "Our DFT code for the forces and phonopy 4.13 for the interpolation, with our own scripts for the force constants and sums", "known_error": "In our tests of r²SCAN, 11 of 136 crystals with a measured structure had an imaginary mode, and in 7 crystals whose lowest mode was at 20i to 73i cm⁻¹, VASP's lay within 9 cm⁻¹ of it."}, "notes": ["The remaining notes are on the crystal's structure and ground state.", "A real form can lie above another if it is made at high pressure or temperature. DFT can also misrank two forms, as r²SCAN puts rutile above anatase, and hcp Co above bcc.", "The gap in r²SCAN is typically 20 to 30% too narrow, by our tests."], "caution": "Some of these results are doubtful; see the notes after them.", "values": {"conductivity_W_per_m_K": null}, "structure": {"cell": {"a": 7.789}, "sites": [["Zn", "4a", 0, 0, 0], ["S", "4c", 0.25, 0.25, 0.25], ["O", "16e", 0.1414, 0.1414, 0.1414]], "relaxed_in": "r²SCAN", "starting_structure": "a calculated one from the Materials Project"}, "ground_state": {"method": "r²SCAN", "program": "our DFT code", "energy_above_hull_meV_per_atom": 97, "magnetic_order": "none"}, "notes_on_the_results": {"notes": ["No conductivity was calculated, since the Boltzmann equation needs every phonon to be real.", "There are imaginary modes at 8 of the 8 wavevectors that were calculated. The lowest calculated mode is 124i cm⁻¹ at Γ. It has 100% of its kinetic energy on O. O moves furthest. So the crystal would distort at 0 K, unless zero-point motion prevents it. Heat can make such a structure stable, which harmonic phonons can't show.", "The remaining notes are on the crystal's structure and ground state.", "The crystal lies 97 meV per atom above another structure of this formula, one built by analogy with a form of MgSO₄, in space group Cmcm.", "Another structure of this formula, a measured one (COD 9009831) in space group Pnma, lies 94 meV per atom below the crystal."]}, "run_times": {"this_property": ["Our DFT code, r²SCAN single point, 41 runs: from 6 s (6 atoms, 4×4×4 k-mesh) to 19 s (24 atoms, 16 k-points) on 4 vCPUs (AMD EPYC), summing to 10 min.", "Our DFT code, r²SCAN DFPT permittivity and Born charges with their ground state (6 atoms, 4×4×4 k-mesh, further k-points of its own for the field's response): 6 s on 4 vCPUs (AMD EPYC 9R45).", "phonopy, phonon spectrum and thermal properties from given force constants (6 atoms): 2 s on 4 vCPUs (AMD EPYC).", "phonopy, phonon density of states from given force constants (6 atoms): 2 s on 4 vCPUs (AMD EPYC).", "Together these used 42 vCPU-minutes."]}}